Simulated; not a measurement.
{"material": "amorphous SiO₂/largely crystalline HfO₂ with an oxide layer of 75% Nb and 25% Sc", "family": "dipole layers between amorphous silica and largely crystalline hafnia", "design": {"dopant": "Sc", "codopant": "Nb", "share": 75}, "added_cations_1e14_per_cm2": {"Nb": 5.44, "Sc": 1.81}, "method": "Learned potentials made this structure. NEP89 quenched the two films, and PET-MAD relaxed them, and then, with every mass set to 25 u, melted the middle of the stack at 5000 K, held it at 3200 K for 4.5 ps, cooled it to 1400 K in 9 ps and then to 100 K, and relaxed it. r²SCAN at 500 eV (PAW, Γ point, dipole correction) then relaxed it for up to 12 steps, towards 0.12 eV/Å. Atoms tagged 0 stayed where the potentials put them, and those tagged 2 moved as one body. The undoped stacks' and crystalline oxides' values were calculated beforehand in the DFT code, with the same PAW files. A threshold shift is the vacuum step of a blank, which is the same stack with a layer of HfO₂, less this stack's.", "check_against_measurements": "This method missed its check: for six elements, differences between mean shifts were 0.32 V off, where 0.25 was allowed and predicting no change gives 0.44. That supports a large change's direction, and not its size. The other quantities are unchecked. No measured shift was compared for Nb. Measured with Sc alone, in other stacks: −0.05 V for a whole film of its oxide, with fixed charge taken out (Adachi et al., ECS Transactions 11(4), 157, 2007).", "limits": "There is no silicon channel, gate metal or fixed charge, and the layer was put at the interface by hand. The potentials have no explicit long-range electrostatics. PET-MAD's energies favour large dipoles more than r²SCAN's do, so it probably exaggerates differences between layers. The slab's free faces can set its gap. The melt's height is fixed by an assumed volume for each oxide, which the added thickness mostly repeats.", "note": "This is one small glass. Its step scatters from glass to glass by 0.6 to 1.2 V, depending on the layer, so only the mean of many is a prediction. A state's shares are as the DFT code divides it among the atoms, and another division would give other shares.", "zero_of_the_shifts": "The blank only adds HfO₂ to HfO₂, which should shift nothing, yet its vacuum step lies 0.26 ± 0.05 V from that of the stack with no layer, for an unknown cause. So the zero of these shifts is unsure by about that much, and those from the blank were mostly more negative than the measured ones. This layer's mean shift is negative from the blank and positive from the stack with no layer, so the calculation doesn't show which way it moves a threshold.", "threshold_shift_of_all_cells_V": {"mean": -0.205, "standard_error": 0.066, "cells": 126, "mean_from_the_stack_with_no_layer": 0.056}, "r2SCAN": {"vacuum_step_hafnia_less_silica_eV": -1.271, "slab_gap_eV": 2.974, "highest_filled_state_shares": {"Si": 0.01, "O": 0.94, "Hf": 0.03, "Sc": 0.0, "Nb": 0.02}, "lowest_empty_state_shares": {"Si": 0.0, "O": 0.32, "Hf": 0.05, "Sc": 0.0, "Nb": 0.63}, "threshold_shift_V": -0.812, "largest_force_left_eV_per_angstrom": 0.113, "dopants": {"Nb": {"effective_coordination_number": 5.01, "oxygen_bond_angstrom": 1.936, "share_of_its_oxygens_on_Si": 0.42, "share_of_its_oxygens_on_Hf": 0.55}, "Sc": {"effective_coordination_number": 4.2, "oxygen_bond_angstrom": 2.007, "share_of_its_oxygens_on_Si": 0.56, "share_of_its_oxygens_on_Hf": 0.44}}, "Si_O_Si_bridges": 37, "oxygens_on_one_Si": 24, "O_O_bonds": 0}, "structure_from_the_learned_potentials": {"cell_angstrom": [10.5, 10.5, 29.0], "elements": "Si Si Si O O Si O Si O O O O O Si O Si O Si O O O Si O O Si O O O O O Si Si Si O Si Si O Si O O O O Si O Si O O O O O Si Si O O O Si Si O O O Si O O Si O O O O O O O O Hf O O O Hf O O O O O O O O O O O Hf Hf O O O O Hf O Hf Hf Hf Hf Hf O O O O Hf O Hf O Hf Hf O O O O Hf O O Hf O Hf Hf Hf O O Hf Hf O Hf Hf O O O O Hf O O O O O O O O O O Sc O O O Nb O Nb O O O O Nb O O Nb O O O O Nb O O Sc Nb O", "tags": "10000010011110101010001000001111110011000001101000111111111011110110100012221221221222211111122111212121121212221121112221122111221221211122122111111111111111111111111111", "positions_angstrom": [[3.103, 5.084, 11.101], [4.351, 6.326, 8.646], [2.448, 8.462, 7.797], [2.838, 4.144, 5.957], [7.627, 9.33, 5.099], [5.653, 1.527, 7.546], [4.885, 0.972, 8.854], [7.677, 0.293, 5.793], [6.146, 0.677, 6.227], [9.081, 9.97, 15.775], [7.658, 8.021, 14.773], [3.889, 6.222, 10.212], [10.291, 7.202, 12.819], [7.079, 5.138, 5.899], [10.256, 10.382, 11.591], [1.261, 4.443, 6.206], [2.671, 3.956, 10.03], [0.442, 7.311, 6.147], [3.04, 0.065, 10.509], [1.574, 8.473, 6.413], [0.241, 3.421, 5.405], [9.214, 2.897, 5.722], [7.487, 7.326, 12.365], [8.537, 1.519, 5.063], [8.112, 7.9, 5.729], [5.745, 7.101, 8.487], [7.882, 7.853, 7.35], [10.353, 6.924, 7.598], [0.214, 3.108, 9.989], [9.454, 8.92, 9.484], [10.494, 7.706, 9.044], [9.13, 10.19, 10.423], [6.661, 7.218, 13.777], [10.394, 6.622, 10.214], [7.291, 6.694, 8.339], [4.309, 4.074, 6.635], [6.486, 5.614, 14.076], [3.648, 8.421, 13.971], [3.362, 9.729, 8.145], [4.557, 2.524, 6.948], [8.149, 4.062, 5.338], [8.451, 0.153, 7.211], [8.473, 1.536, 8.08], [7.631, 10.05, 11.073], [3.293, 0.618, 9.016], [7.405, 5.312, 7.491], [1.434, 8.412, 9.056], [3.285, 7.091, 7.711], [7.002, 2.208, 8.149], [9.685, 7.836, 5.295], [0.497, 0.737, 12.85], [5.423, 2.344, 16.485], [7.88, 6.498, 9.8], [1.743, 5.597, 11.818], [10.031, 4.396, 16.657], [0.554, 3.037, 16.825], [3.368, 0.441, 12.043], [9.012, 1.111, 9.574], [0.508, 10.225, 14.14], [4.376, 4.826, 8.07], [1.284, 6.476, 13.09], [5.126, 7.749, 13.72], [8.879, 4.753, 11.911], [1.497, 3.325, 9.073], [0.984, 4.418, 7.826], [2.24, 1.844, 8.63], [5.273, 2.946, 14.823], [9.368, 2.627, 7.32], [7.494, 1.077, 20.116], [7.318, 6.586, 5.165], [1.026, 5.926, 5.569], [5.529, 4.662, 5.71], [1.225, 10.012, 19.67], [3.754, 6.428, 22.115], [6.242, 1.182, 23.874], [3.755, 9.928, 22.117], [7.09, 9.921, 15.861], [6.284, 6.429, 21.917], [1.037, 6.424, 21.938], [5.211, 4.629, 20.237], [6.241, 4.68, 23.871], [3.442, 1.174, 23.935], [4.977, 1.145, 20.308], [8.682, 8.176, 23.937], [0.996, 4.675, 23.894], [6.242, 8.185, 23.867], [9.011, 2.921, 22.123], [10.152, 2.078, 12.963], [6.232, 9.92, 19.831], [4.014, 8.255, 17.376], [5.251, 8.122, 20.307], [0.006, 4.741, 20.308], [10.228, 9.736, 18.213], [6.284, 9.935, 21.913], [2.293, 6.425, 23.518], [10.242, 0.97, 20.228], [1.364, 6.689, 19.8], [9.22, 4.725, 18.72], [10.129, 1.173, 22.418], [6.558, 2.949, 19.826], [7.534, 9.926, 23.502], [2.387, 8.338, 19.558], [1.038, 9.926, 21.937], [5.168, 3.982, 17.034], [2.56, 5.119, 19.569], [2.293, 2.924, 23.517], [5.753, 8.631, 16.584], [10.126, 4.673, 22.42], [7.663, 4.802, 20.011], [7.534, 6.426, 23.504], [2.293, 9.926, 23.518], [9.011, 9.924, 22.121], [10.325, 8.214, 20.255], [7.964, 6.567, 18.261], [6.286, 2.924, 21.915], [1.753, 3.25, 19.988], [3.871, 5.419, 15.331], [1.33, 1.996, 15.831], [7.534, 2.922, 23.504], [3.442, 8.175, 23.934], [4.873, 4.678, 22.398], [0.87, 6.046, 16.314], [6.256, 6.357, 19.762], [1.038, 2.92, 21.935], [3.757, 2.927, 22.119], [8.95, 1.02, 18.71], [0.56, 0.178, 16.254], [5.665, 2.042, 18.223], [4.872, 8.179, 22.396], [4.874, 1.178, 22.398], [3.358, 3.1, 18.689], [0.997, 8.177, 23.895], [8.68, 4.672, 23.935], [8.246, 2.943, 18.558], [10.127, 8.176, 22.42], [7.73, 8.232, 20.158], [2.51, 6.651, 17.378], [2.355, 1.226, 19.954], [0.998, 1.177, 23.895], [8.684, 1.172, 23.936], [0.515, 3.087, 18.509], [9.012, 6.425, 22.125], [3.44, 4.677, 23.933], [4.081, 4.6, 12.34], [4.776, 1.267, 11.966], [9.394, 2.88, 11.393], [9.868, 1.66, 16.988], [2.033, 1.174, 12.548], [1.088, 5.598, 14.41], [6.59, 0.721, 12.218], [4.623, 9.89, 18.515], [3.628, 4.859, 17.684], [7.496, 2.23, 11.978], [6.803, 10.466, 13.848], [1.983, 4.235, 16.823], [3.724, 9.754, 13.061], [8.912, 6.447, 11.421], [2.116, 10.474, 17.765], [4.842, 6.443, 18.183], [4.87, 4.604, 14.118], [3.306, 8.66, 15.526], [7.714, 9.782, 18.195], [3.996, 1.498, 16.622], [0.218, 7.87, 15.842], [3.794, 1.16, 18.496], [10.44, 6.558, 18.323], [6.667, 1.32, 16.165], [9.649, 8.552, 14.432], [8.93, 8.158, 18.787], [2.452, 7.572, 13.293]]}, "structure_after_r2SCAN": {"cell_angstrom": [10.5, 10.5, 29.0], "elements": "Si Si Si O O Si O Si O O O O O Si O Si O Si O O O Si O O Si O O O O O Si Si Si O Si Si O Si O O O O Si O Si O O O O O Si Si O O O Si Si O O O Si O O Si O O O O O O O O Hf O O O Hf O O O O O O O O O O O Hf Hf O O O O Hf O Hf Hf Hf Hf Hf O O O O Hf O Hf O Hf Hf O O O O Hf O O Hf O Hf Hf Hf O O Hf Hf O Hf Hf O O O O Hf O O O O O O O O O O Sc O O O Nb O Nb O O O O Nb O O Nb O O O O Nb O O Sc Nb O", "tags": "10000010011110101010001000001111110011000001101000111111111011110110100012221221221222211111122111212121121212221121112221122111221221211122122111111111111111111111111111", "positions_angstrom": [[3.081, 5.106, 11.068], [4.351, 6.326, 8.646], [2.448, 8.462, 7.797], [2.838, 4.144, 5.957], [7.627, 9.33, 5.099], [5.653, 1.527, 7.546], [4.888, 0.968, 8.854], [7.677, 0.293, 5.793], [6.146, 0.677, 6.227], [9.004, 10.071, 15.592], [7.599, 8.073, 14.72], [3.885, 6.24, 10.204], [10.298, 7.294, 12.715], [7.079, 5.138, 5.899], [10.231, 10.392, 11.551], [1.261, 4.443, 6.206], [2.682, 3.947, 10.019], [0.442, 7.311, 6.147], [3.02, 0.06, 10.484], [1.574, 8.473, 6.413], [0.241, 3.421, 5.405], [9.214, 2.897, 5.722], [7.469, 7.377, 12.325], [8.537, 1.519, 5.063], [8.112, 7.9, 5.729], [5.745, 7.101, 8.487], [7.882, 7.853, 7.35], [10.353, 6.924, 7.598], [0.22, 3.104, 9.977], [9.449, 8.904, 9.48], [10.497, 7.701, 9.04], [9.109, 10.195, 10.388], [6.618, 7.264, 13.721], [10.381, 6.592, 10.177], [7.291, 6.694, 8.339], [4.309, 4.074, 6.635], [6.431, 5.668, 14.05], [3.61, 8.477, 13.879], [3.362, 9.729, 8.145], [4.557, 2.524, 6.948], [8.149, 4.062, 5.338], [8.451, 0.153, 7.211], [8.473, 1.536, 8.08], [7.596, 10.057, 10.986], [3.288, 0.623, 9.0], [7.405, 5.312, 7.491], [1.434, 8.41, 9.055], [3.285, 7.091, 7.711], [7.002, 2.208, 8.149], [9.685, 7.836, 5.295], [0.476, 0.789, 12.766], [5.341, 2.39, 16.32], [7.865, 6.479, 9.795], [1.704, 5.63, 11.725], [9.91, 4.509, 16.436], [0.408, 3.139, 16.608], [3.338, 0.514, 11.997], [9.037, 1.117, 9.548], [0.512, 10.264, 14.034], [4.376, 4.826, 8.07], [1.274, 6.548, 12.976], [5.087, 7.802, 13.634], [8.893, 4.803, 11.95], [1.502, 3.325, 9.066], [0.984, 4.418, 7.826], [2.24, 1.848, 8.611], [5.174, 2.994, 14.661], [9.368, 2.627, 7.32], [7.373, 1.184, 19.918], [7.318, 6.586, 5.165], [1.026, 5.926, 5.569], [5.529, 4.662, 5.71], [1.092, 10.124, 19.483], [3.621, 6.531, 21.891], [6.108, 1.285, 23.65], [3.621, 10.031, 21.893], [7.016, 9.984, 15.735], [6.151, 6.532, 21.694], [0.904, 6.527, 21.714], [5.092, 4.719, 20.002], [6.107, 4.782, 23.648], [3.309, 1.277, 23.711], [4.841, 1.237, 20.1], [8.548, 8.279, 23.714], [0.863, 4.778, 23.671], [6.108, 8.288, 23.644], [8.878, 3.024, 21.899], [10.098, 2.101, 12.917], [6.105, 10.041, 19.608], [3.942, 8.293, 17.261], [5.139, 8.214, 20.058], [-0.124, 4.844, 20.09], [10.101, 9.842, 18.017], [6.15, 10.038, 21.69], [2.16, 6.528, 23.294], [10.118, 1.098, 20.01], [1.272, 6.774, 19.555], [9.095, 4.818, 18.511], [9.995, 1.276, 22.194], [6.423, 3.052, 19.605], [7.401, 10.029, 23.278], [2.262, 8.459, 19.37], [0.905, 10.029, 21.713], [5.12, 4.023, 16.888], [2.456, 5.183, 19.434], [2.16, 3.027, 23.294], [5.669, 8.696, 16.466], [9.992, 4.776, 22.196], [7.551, 4.897, 19.814], [7.401, 6.529, 23.281], [2.16, 10.028, 23.294], [8.877, 10.027, 21.897], [10.208, 8.303, 20.037], [7.831, 6.674, 18.068], [6.152, 3.027, 21.691], [1.614, 3.333, 19.774], [3.786, 5.518, 15.336], [1.204, 2.105, 15.622], [7.4, 3.025, 23.28], [3.308, 8.278, 23.71], [4.739, 4.781, 22.175], [0.78, 6.14, 16.164], [6.159, 6.447, 19.546], [0.905, 3.022, 21.712], [3.623, 3.03, 21.895], [8.813, 1.138, 18.498], [0.46, 0.288, 16.086], [5.555, 2.033, 18.038], [4.738, 8.282, 22.172], [4.74, 1.281, 22.174], [3.228, 3.176, 18.472], [0.864, 8.28, 23.671], [8.547, 4.775, 23.712], [8.093, 3.049, 18.338], [9.994, 8.279, 22.196], [7.626, 8.358, 19.954], [2.364, 6.727, 17.331], [2.237, 1.319, 19.781], [0.864, 1.28, 23.671], [8.55, 1.275, 23.713], [0.37, 3.202, 18.295], [8.878, 6.528, 21.902], [3.307, 4.78, 23.709], [4.038, 4.661, 12.334], [4.729, 1.356, 11.888], [9.368, 2.944, 11.365], [9.738, 1.778, 16.78], [1.996, 1.266, 12.456], [1.071, 5.66, 14.28], [6.536, 0.758, 12.086], [4.472, 9.974, 18.33], [3.534, 4.914, 17.497], [7.472, 2.249, 11.86], [6.741, 10.495, 13.706], [1.868, 4.329, 16.658], [3.692, 9.855, 13.043], [8.906, 6.48, 11.401], [1.979, 10.622, 17.591], [4.755, 6.484, 17.972], [4.796, 4.694, 14.099], [3.214, 8.668, 15.424], [7.592, 9.897, 17.983], [3.894, 1.572, 16.418], [0.137, 7.952, 15.67], [3.658, 1.239, 18.298], [10.304, 6.644, 18.115], [6.6, 1.393, 15.988], [9.571, 8.643, 14.27], [8.823, 8.256, 18.587], [2.46, 7.625, 13.134]]}, "run_times": ["melt and quench of 2 cells with the learned potential PET-MAD, 64 runs (170 atoms): 2,147 to 6,907 s each on 4 vCPUs (AMD EPYC, Intel Xeon).", "r²SCAN relaxation, 126 runs (170 atoms): 148 to 974 s each on 16 vCPUs (AMD EPYC, Intel Xeon).", "HSE06 single point, 4 runs (170 atoms): 543 to 800 s each on 16 vCPUs (AMD EPYC, Intel Xeon)."]}